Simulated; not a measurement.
{"formula": "SrZnPF", "space_group": "P4/nmm", "property": "point defect", "of": {"defect": "Zn on Sr's site"}, "method": {"name": "r²SCAN supercell at one k-point, searched from several starting structures in PBEsol, corrected for its size, and set against HSE06's band edges", "program": "VASP 6.6.1, with our DFT code for the band edges and the permittivity, and pydefect 0.10.1 for the correction"}, "notes": ["Charges from +2 to −2 were calculated, in a supercell of 64 atoms whose images lie 11.4 Å apart. There, at one mean-value k-point, away from Γ, VASP relaxed 16 defect structures with PBEsol, and then, with r²SCAN, the best at each charge that the defect held. A relaxation stops, often at its first step in the second functional, once it is predicted to gain under 4 meV more in the first or 8 meV in the second, and that gain is counted. One that runs out of steps may have up to 50 meV left. The size correction (after Kumagai and Oba) uses a static permittivity of 12.1 to 16.5 by axis.", "F₂ is taken as no richer than at 1000 K and 1 bar, and all else is at 0 K.", "An electron that might trap itself beside it wasn't sought. Only the nearest neighbours are listed, so longer bonds may be left out.", "The remaining notes are on the crystal's structure and ground state.", "The gap in r²SCAN is typically 20 to 30% too narrow, by our tests."], "values": {"host_band_gap_eV": 1.71, "stable_charges": [0, -1, -2], "transition_levels": [{"charges": "0/-1", "above_valence_band_eV": 1.06, "below_conduction_band_eV": 0.65}, {"charges": "-1/-2", "above_valence_band_eV": 1.39, "below_conduction_band_eV": 0.32}], "formation_energy_with_fermi_level_at_valence_band_top_eV": {"0": 2.91, "-1": 3.97, "-2": 5.36}, "formation_energy_with_fermi_level_in_mid_gap_eV": 2.91, "growth_for_these_energies": {"favours_the_defect": "most", "chemical_potentials_from_elements_at_0_K_eV": {"Zn": -0.01, "Sr": -2.88}, "in_equilibrium_with": ["solid SrF₂ from the Materials Project", "solid Zn₃P₂ from the Materials Project"]}, "opposite_growth": {"chemical_potentials_from_elements_at_0_K_eV": {"Zn": -0.12, "Sr": -1.45}, "in_equilibrium_with": ["solid SrF₂ from the Materials Project", "solid Sr₂ZnP₂ from Alexandria"], "adds_to_formation_energy_eV": 1.55}, "unpaired_electrons": {"0": 0, "-1": 1, "-2": 0}, "capture_of_a_carrier": {"charge_before": -1, "captures": "hole", "zero_phonon_line_eV": 1.06, "relaxation_energy_eV": 0.39, "mean_phonon_energy_meV": 26, "huang_rhys_factor": 15.3, "classical_barrier_to_nonradiative_capture_eV": 0.29, "emission_peak_if_radiative_eV": 0.67, "emission_width_at_300_K_eV": 0.35}}, "structure": {"origin_choice": 2, "cell": {"a": 4.013, "c": 9.014}, "sites": [["Sr", "2c", 0.25, 0.25, 0.3412], ["Zn", "2a", 0.75, 0.25, 0], ["P", "2c", 0.25, 0.25, 0.8392], ["F", "2b", 0.75, 0.25, 0.5]], "relaxed_in": "r²SCAN", "starting_structure": "a measured one from the Crystallography Open Database"}, "ground_state": {"method": "r²SCAN", "program": "our DFT code", "energy_above_hull_meV_per_atom": 0, "magnetic_order": "none"}, "notes_on_the_results": {"notes": ["Aligned by the mean electrostatic potential, HSE06's valence-band top lies 0.29 eV below r²SCAN's, and its conduction-band bottom 0.23 eV above r²SCAN's, whose gap is 1.19 eV with the supercell's settings. Unless it is said below, a deep level stays put while those edges move, so its depth changes by that edge's shift.", "At a charge of 0, it has 4 P at 2.62 to 2.92 Å and 4 Zn at 2.83 to 2.97 Å, where Sr had 4 F at 2.46 Å and 4 P at 3.27 Å (of which 4 F are now 3.31 to 3.49 Å away), and lies 1.1 Å off the site. At a charge of −1, with one unpaired electron and 51% of the atoms' spin on one Zn, it has 4 P at 2.75 to 3.14 Å, 4 F at 2.99 to 3.28 Å and 4 Zn at 3.01 to 3.20 Å, where Sr had 4 F at 2.46 Å and 4 P at 3.27 Å, and lies 0.8 Å off the site. At a charge of −2, it has 4 F at 2.98 Å, 5 P at 3.14 to 4.08 Å and 4 Zn at 3.25 to 3.28 Å, where Sr had 4 F at 2.46 Å and 4 P at 3.27 Å, and lies 0.4 Å off the site.", "At a charge of −1 the defect can capture a hole from the valence-band top, which frees 1.06 eV. The atoms then move, by 4.0 amu^½ Å in mass-weighted distance, and give 0.39 eV to phonons, so the emission peaks at 0.67 eV. Of that relaxation, 0.15 eV is the correction for the cell's size, mostly for the ions' polarisation beyond it. The motion and its forces are only those within the cell. By the forces that set off that motion, the phonons' mean energy is 26 meV, and so the Huang–Rhys factor is 15. That makes the band 0.24 eV wide at half its height in the cold, and 0.35 eV at 300 K. The two states' parabolas cross 0.29 eV up, which is the classical barrier to capture without light. Any error in HSE06's gap passes into these energies. Stiff modes rule the phonons' mean energy, so the Huang–Rhys factor is a lower bound. In our tests in GaN, this method's emission peaks were 0.15 to 0.9 eV too low."], "on_the_method": {"known_error": "This sort of defect wasn't checked systematically, but donors' levels deeper than 0.1 eV were 0.4 eV from measured ones on average, and anion vacancies' 0.6 eV; formation energies were 0.5 eV off for Schottky and Frenkel pairs, nearly all in halides, and a like calculation of neutral oxygen vacancies was 0.8 eV off."}}, "run_times": {"this_property": ["Our DFT code, r²SCAN single point (8 atoms, 64 k-points): 5 s on 4 vCPUs (AMD EPYC).", "Our DFT code, HSE06 single point (8 atoms, 147 k-points): 21 s on 16 vCPUs (AMD EPYC).", "Our DFT code, r²SCAN single point with band energies (8 atoms, 128 k-points, bands at 4 k-points): 7 s on 4 vCPUs (AMD EPYC).", "Our DFT code, r²SCAN DFPT Γ-point phonons, permittivity and Born charges with their ground state (8 atoms, 144 k-points, 1,152-point k-mesh for the density and further k-points of its own for the field's response): 47 s on 16 vCPUs (AMD EPYC).", "pydefect, finite-size charge corrections, 17 runs: 2 to 5 s each on 4 vCPUs, summing to 45 s.", "Its runs, timed or not, include those on the perfect crystal, and any on an element, but not those behind its hull of competing phases."]}}